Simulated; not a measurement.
{"formula": "BN", "crystal": "cubic BN", "space_group": "F-43m", "property": "how much a point defect lowers the lattice thermal conductivity", "of": {"defect": "Ni between the atoms", "charge": 0, "unpaired_electrons": 0, "masses_amu": {"Ni": 58.7}, "1e20_per_cm3_as_percent_of_the_atoms": 0.059}, "series": ["Defects between the atoms in cubic BN, at a charge of 0, as scatterers of heat", "Ni between the atoms in cubic BN, at each charge, as a scatterer of heat", "Ni between the atoms in different crystals, at a charge of 0, as a scatterer of heat"], "method": {"programs": "VASP 6.6.1 for the forces, phono3py 4.13 for three-phonon scattering and the Boltzmann equation, FourPhonon 1.3 for four-phonon scattering, and our own scripts for the sum over the three lowest branches, isotope scattering (by Tamura's formula), relaxations, force constants and T-matrix", "steps": ["The defect's spin and starting structure were taken from a separate search of ours in VASP, among several structures. By that search's energies in r²SCAN, set against HSE06's band edges, this is its stable charge for Fermi levels from 2.02 to 5.56 eV above the valence-band top, in a gap of 5.79 eV.", "It was relaxed in r²SCAN in supercells of 64 and 216 sites, and from r²SCAN's structure in HSE06 and in PBEsol in 64, each at that method's own lattice constants. Since one k-point can distort a defect in the small supercell, r²SCAN relaxed it there with 4 symmetric ones, and the force that one alone then leaves was taken out of the other two methods' relaxations. Its distances and stretching constants are given for the large supercell in r²SCAN, and for the small one in the other two.", "In each of those, force constants were calculated for the guest and its first neighbours, and for any far-moved or spin-bearing atoms and their neighbours, by moves of ±0.02 Å, with symmetry used for equivalent atoms. In r²SCAN's small supercell that was done for the nearest 15 atoms, out to about the second neighbours, and every method takes the outer ones' part from there. HSE06 and PBEsol take the change from the small supercell to the large one from r²SCAN. Further out, to about 7 Å, the change in the force constants comes from the defect's strain and the pure crystal's third-order constants.", "Each phonon's rate of scattering is the T-matrix's, which holds to all orders for one defect in an endless crystal (after Mingo and others, 2010). It's averaged over the defect's orientations, multiplied by the concentration, and added to the phonon's other rates. A rate that is given for a frequency is a weighted mean over the phonons within about 12% of it, each scaled to it as the fourth power (or within about 20% and as the square, for the pure crystal's). So near a sharp resonance it can be far from the rate at that very frequency. Mass and bonds interfere, so their separate parts don't add up to the whole. A resonance here is a frequency at which one scattering channel's phase shift rises through an odd multiple of π/2, where that channel scatters as strongly as it can. It may be sharp or very broad, and is counted only if the shift goes on by at least 0.1π before it falls back. The shifts are found with the crystal's spectrum smoothed over about 0.2% of its highest frequency, so a resonance that needs a sharper feature of that spectrum, such as a flat band's edge, isn't counted. In 200 tests on coarser grids of frequencies and wavevectors, 96% gave the same result within 3%. In the others the lowest resonance moved by up to 60%, or was found on only one grid.", "The pure crystal was relaxed in each method, at 0 K and with no thermal expansion. HSE06's was relaxed in r²SCAN with the hybrid's change in the forces and stress added, as found in a supercell of 64 atoms.", "Its harmonic force constants come from moving each atom by ±0.02 Å, in r²SCAN in a supercell of 216 atoms. HSE06's and PBEsol's are those, plus the method's own difference from r²SCAN in 64 atoms. Each supercell has one k-point, away from Γ, and a cutoff of 420 eV. The dipoles' long-range part has VASP's Born charges in PBEsol, and the electronic permittivity in r²SCAN from our DFT code. It's multiplied by 0.97 in HSE06 and 0.83 in PBEsol, as fitted to their distant force constants.", "Its third- and fourth-order constants were fitted to the forces in small, randomly shaken supercells, in r²SCAN and in PBEsol. HSE06 has no fit of its own. It takes r²SCAN's, with the third order multiplied by 1.06, the ratio of the two methods' cubic forces in one shaken supercell.", "The conductivity is the lattice's alone, with three-phonon, four-phonon and natural isotope scattering, and is a mean over directions unless one is named. Relaxation times were summed over a mesh of 29,791 wavevectors, except in the three lowest branches, which our own script summed over 6,000 distinct ones that crowd towards Γ. There the three- and four-phonon rates are interpolated, with the three-phonon ones near Γ calculated on meshes two and four times as fine. For longer waves than were calculated, both are taken to fall as the square of the frequency. What the full solution of the Boltzmann equation adds to the relaxation times' result was taken from a mesh of 9,261 wavevectors, and the tunnelling between branches was added."], "known_error": "This method missed our pass mark against measurements at 300 K. For 11 impurities that give few free carriers, r²SCAN's added thermal resistivity is typically off by a factor of 1.6, either way, where the mark was 1.5. The worst three are off by 2.5 to 3, and the conductivity itself typically by 22%. Of 21 pairs of their samples that differ clearly, 15 are in the right order. A twelfth impurity gave no result. No interstitial is in that check. The change in the force constants is cut off beyond the nearest atoms, in every method alike. Against r²SCAN's own forces for a frozen sound wave, on ten dopants, that put the bonds' part of the scattering off by about 10% in the middle of the acoustic band, and by a typical factor of 1.5 (2.7 at worst) at the lowest frequencies tested, either way. Against published calculations of 12 defects, r²SCAN's added resistivity is within 40% for nine. For three shallow dopants it's about two to four times smaller than theirs, which we haven't explained."}, "results": {"r²SCAN": {"mean_conductivity_at_300_K_W_per_m_K": {"pure": 788, "1e17 per cm³": 782, "1e18 per cm³": 739, "1e19 per cm³": 539, "1e20 per cm³": 189, "1e21 per cm³": 39.5}, "defects_per_cm3_that_lower_it_by": {"a tenth": 1.8e+18, "half": 2.5e+19}, "with_1e20_defects_per_cm3": {"fall_at_300_K_percent": 76, "added_thermal_resistivity_at_300_K_m_K_per_kW": 4.0, "conductivity_at_300_K_with_part_of_the_scattering_W_per_m_K": {"the change of the bonds alone, as if the guest had no mass": 195}, "other_conductivities_W_per_m_K": {"at 200 K": {"pure": 1530, "with_defects": 198}, "at 400 K": {"pure": 588, "with_defects": 193}, "at 600 K": {"pure": 414, "with_defects": 184}, "with boundaries that limit free paths to 20 nm, at 300 K": {"pure": 67.5, "with_defects": 49.4}, "with boundaries that limit free paths to 100 nm, at 300 K": {"pure": 216, "with_defects": 102}, "with boundaries that limit free paths to 1000 nm, at 300 K": {"pure": 535, "with_defects": 146}}, "below_which_half_of_the_heat_is_carried_by_relaxation_times_at_300_K": {"frequency_THz": {"pure": 11}, "free_path_nm": {"pure": 270}}, "mean_scattering_rates_of_phonons_at_300_K_per_ns": {"3 THz": {"by_the_defects": 660, "by_their_bonds_alone": 28, "in_the_pure_crystal": 5.4}, "4 THz": {"by_the_defects": 99, "by_their_bonds_alone": 390, "in_the_pure_crystal": 9.0}, "6 THz": {"by_the_defects": 310, "by_their_bonds_alone": 160, "in_the_pure_crystal": 19}, "8 THz": {"by_the_defects": 78, "by_their_bonds_alone": 260, "in_the_pure_crystal": 27}, "12 THz": {"by_the_defects": 200, "by_their_bonds_alone": 190, "in_the_pure_crystal": 39}, "16 THz": {"by_the_defects": 200, "by_their_bonds_alone": 160, "in_the_pure_crystal": 69}}}, "lowest_resonance": {"frequency_THz": 2.8}, "the_guest's_neighbours": [{"to": "1 N", "distance_Å": 1.7, "stretching_constant_eV_per_Å2": 34.5}, {"to": "1 N", "distance_Å": 1.78, "stretching_constant_eV_per_Å2": 22.9}, {"to": "2 B", "distance_Å": 1.81, "stretching_constant_eV_per_Å2": 14.6}, {"to": "1 N", "distance_Å": 1.81, "stretching_constant_eV_per_Å2": 19.2}, {"to": "1 N", "distance_Å": 1.96, "stretching_constant_eV_per_Å2": 11.1}, {"to": "1 B", "distance_Å": 1.96, "stretching_constant_eV_per_Å2": 6.6}, {"to": "1 B", "distance_Å": 1.99, "stretching_constant_eV_per_Å2": 5.3}], "principal_stiffnesses_against_moving_that_atom_alone_eV_per_Å2": {"Ni": [16.0, 30.4, 57.9]}}, "HSE06": {"mean_conductivity_at_300_K_W_per_m_K": {"pure": 879, "1e17 per cm³": 872, "1e18 per cm³": 823, "1e19 per cm³": 604, "1e20 per cm³": 219, "1e21 per cm³": 49.6}, "defects_per_cm3_that_lower_it_by": {"a tenth": 1.8e+18, "half": 2.6e+19}, "with_1e20_defects_per_cm3": {"fall_at_300_K_percent": 75, "added_thermal_resistivity_at_300_K_m_K_per_kW": 3.4, "conductivity_at_300_K_with_part_of_the_scattering_W_per_m_K": {"the change of the bonds alone, as if the guest had no mass": 226}, "other_conductivities_W_per_m_K": {"at 200 K": {"pure": 1720, "with_defects": 248}, "at 400 K": {"pure": 651, "with_defects": 217}, "at 600 K": {"pure": 460, "with_defects": 205}, "with boundaries that limit free paths to 20 nm, at 300 K": {"pure": 69.4, "with_defects": 51.5}, "with boundaries that limit free paths to 100 nm, at 300 K": {"pure": 226, "with_defects": 109}, "with boundaries that limit free paths to 1000 nm, at 300 K": {"pure": 579, "with_defects": 161}}, "below_which_half_of_the_heat_is_carried_by_relaxation_times_at_300_K": {"frequency_THz": {"pure": 11}, "free_path_nm": {"pure": 310}}, "mean_scattering_rates_of_phonons_at_300_K_per_ns": {"3 THz": {"by_the_defects": 110, "by_their_bonds_alone": 10, "in_the_pure_crystal": 4.7}, "4 THz": {"by_the_defects": 140, "by_their_bonds_alone": 79, "in_the_pure_crystal": 8.4}, "6 THz": {"by_the_defects": 220, "by_their_bonds_alone": 330, "in_the_pure_crystal": 16}, "8 THz": {"by_the_defects": 70, "by_their_bonds_alone": 290, "in_the_pure_crystal": 23}, "12 THz": {"by_the_defects": 170, "by_their_bonds_alone": 150, "in_the_pure_crystal": 35}, "16 THz": {"by_the_defects": 190, "by_their_bonds_alone": 160, "in_the_pure_crystal": 65}}}, "lowest_resonance": {"frequency_THz": 3.4}, "the_guest's_neighbours": [{"to": "1 N", "distance_Å": 1.69, "stretching_constant_eV_per_Å2": 35.0}, {"to": "1 N", "distance_Å": 1.76, "stretching_constant_eV_per_Å2": 25.3}, {"to": "1 N", "distance_Å": 1.78, "stretching_constant_eV_per_Å2": 22.3}, {"to": "2 B", "stretching_constant_eV_per_Å2": 14.9}, {"to": "1 B", "distance_Å": 1.91, "stretching_constant_eV_per_Å2": 8.0}, {"to": "1 N", "distance_Å": 1.96, "stretching_constant_eV_per_Å2": 11.1}, {"to": "1 B", "distance_Å": 2.02, "stretching_constant_eV_per_Å2": 4.8}], "principal_stiffnesses_against_moving_that_atom_alone_eV_per_Å2": {"Ni": [15.3, 32.8, 59.7]}}, "PBEsol": {"mean_conductivity_at_300_K_W_per_m_K": {"pure": 844, "1e17 per cm³": 837, "1e18 per cm³": 790, "1e19 per cm³": 570, "1e20 per cm³": 202, "1e21 per cm³": 45.6}, "defects_per_cm3_that_lower_it_by": {"a tenth": 1.8e+18, "half": 2.4e+19}, "with_1e20_defects_per_cm3": {"fall_at_300_K_percent": 76, "added_thermal_resistivity_at_300_K_m_K_per_kW": 3.8, "conductivity_at_300_K_with_part_of_the_scattering_W_per_m_K": {"the change of the bonds alone, as if the guest had no mass": 218}, "other_conductivities_W_per_m_K": {"at 200 K": {"pure": 1640, "with_defects": 226}, "at 400 K": {"pure": 626, "with_defects": 202}, "at 600 K": {"pure": 436, "with_defects": 191}, "with boundaries that limit free paths to 20 nm, at 300 K": {"pure": 69.5, "with_defects": 50.8}, "with boundaries that limit free paths to 100 nm, at 300 K": {"pure": 225, "with_defects": 105}, "with boundaries that limit free paths to 1000 nm, at 300 K": {"pure": 566, "with_defects": 150}}, "below_which_half_of_the_heat_is_carried_by_relaxation_times_at_300_K": {"frequency_THz": {"pure": 11}, "free_path_nm": {"pure": 290}}, "mean_scattering_rates_of_phonons_at_300_K_per_ns": {"3 THz": {"by_the_defects": 520, "by_their_bonds_alone": 14, "in_the_pure_crystal": 5.2}, "4 THz": {"by_the_defects": 610, "by_their_bonds_alone": 120, "in_the_pure_crystal": 9.2}, "6 THz": {"by_the_defects": 230, "by_their_bonds_alone": 380, "in_the_pure_crystal": 17}, "8 THz": {"by_the_defects": 78, "by_their_bonds_alone": 230, "in_the_pure_crystal": 23}, "12 THz": {"by_the_defects": 220, "by_their_bonds_alone": 160, "in_the_pure_crystal": 37}, "16 THz": {"by_the_defects": 190, "by_their_bonds_alone": 150, "in_the_pure_crystal": 69}}}, "lowest_resonance": {"frequency_THz": 3.0}, "the_guest's_neighbours": [{"to": "1 N", "distance_Å": 1.7, "stretching_constant_eV_per_Å2": 33.3}, {"to": "1 N", "distance_Å": 1.77, "stretching_constant_eV_per_Å2": 23.9}, {"to": "1 N"}, {"to": "2 B", "distance_Å": 1.82, "stretching_constant_eV_per_Å2": 13.6}, {"to": "1 N", "distance_Å": 1.91, "stretching_constant_eV_per_Å2": 13.3}, {"to": "1 B", "distance_Å": 1.94, "stretching_constant_eV_per_Å2": 7.3}, {"to": "1 B", "distance_Å": 1.96, "stretching_constant_eV_per_Å2": 6.2}], "principal_stiffnesses_against_moving_that_atom_alone_eV_per_Å2": {"Ni": [18.3, 29.5, 55.2]}}}, "structure": {"host": {"cell_in_Å": {"r²SCAN": {"a": 3.613}, "HSE06": {"a": 3.597}, "PBEsol": {"a": 3.607}}, "sites_in_r²SCAN": [["B", "4a", 0.0, 0.0, 0.0], ["N", "4c", 0.25, 0.25, 0.25]], "starting_structure": "a measured one from the Crystallography Open Database"}, "the_guest's_place_in_r²SCAN_as_fractions_of_the_cell": [0.989, 0.938, 0.575], "nearby_atoms_in_r²SCAN_in_Å_from_the_guest_with_x_along_a_and_y_in_the_plane_of_a_and_b": [["Ni", 0.0, 0.0, 0.0], ["N", 1.27, -0.68, 0.91], ["N", -1.06, 1.33, 0.53], ["B", 0.27, 0.08, 1.78], ["B", -0.1, -1.76, -0.43], ["N", -0.96, -0.76, -1.34], ["B", -1.92, 0.31, -0.27], ["N", 0.95, 1.19, -1.24], ["B", 1.98, 0.2, -0.18], ["B", -0.01, 2.13, -0.3], ["B", 0.03, 0.22, -2.16], ["N", -0.83, -0.71, 2.49], ["N", -0.88, -2.52, 0.62]]}, "notes": {"on all the methods": ["These values are for this defect alone, spread at random, with no clusters or precipitates. The higher concentrations may be far more than the crystal can dissolve.", "Spin–orbit coupling is left out.", "In r²SCAN, the added resistivity at 1e20 per cm³ changes by 1.4% without the finest mesh of wavevectors, by relaxation times, and by under 0.1% if the second neighbours' own force constants come from the strain alone.", "The pure crystal's own force constants and scattering rates were calculated once beforehand, in 86 core-hours, which the runs below leave out."], "on r²SCAN": ["One distortion of the atoms around the defect is nearly unstable, with 4.5% of its stiffness in the pure crystal. Small errors in the force constants then matter much, so these values are rough."], "on PBEsol": ["One distortion of the atoms around the defect is nearly unstable, with 4.9% of its stiffness in the pure crystal. Small errors in the force constants then matter much, so these values are rough."]}, "run_times": ["r²SCAN relaxation in VASP, 2 runs (65 atoms): 184 to 584 s each on 32 vCPUs (AMD EPYC, Intel Xeon).", "r²SCAN relaxation in VASP, 4 runs (65 to 217 atoms): 371 to 2,461 s each on 16 vCPUs (AMD EPYC).", "r²SCAN force constants in VASP, 8 runs (65 to 217 atoms): 1,960 to 3,301 s each on 16 vCPUs (AMD EPYC, Intel Xeon).", "the change in the force constants, and the supercell's stability, 4 runs: 2 s each on 4 vCPUs (AMD EPYC).", "the change in the force constants, matched between the supercells, 3 runs: 2 s each on 4 vCPUs (AMD EPYC).", "the T-matrix, and the Boltzmann equation in phono3py, 3 runs: 286 to 389 s each on 16 vCPUs (AMD EPYC, Intel Xeon).", "the scattering's phase shifts, for any resonances, 3 runs: 71 to 85 s each on 16 vCPUs (AMD EPYC, Intel Xeon).", "HSE06 relaxation in VASP (65 atoms): 233 s on 16 vCPUs (Intel Xeon).", "HSE06 force constants in VASP (65 atoms): 3,500 s on 16 vCPUs (Intel Xeon).", "PBEsol relaxation in VASP (65 atoms): 108 s on 16 vCPUs (AMD EPYC).", "PBEsol force constants in VASP (65 atoms): 881 s on 16 vCPUs (AMD EPYC)."]}